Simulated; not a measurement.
{"formula": "SmCrO4", "space_group": "I4_122", "property": "electronic permittivity and Born charges", "method": {"name": "HSE06 perturbation theory, with the ions held, on the structure from r²SCAN+U (U = 1 eV on Cr), in its magnetic order", "program": "our DFT code", "known_error": "In our tests of HSE06 on 15 magnetic insulators, beside four in which it gave no value or didn't finish, the electronic permittivity was typically 6% from the measured one, and no crystal's mean error was much over 10%, except in two compounds of Eu, whose values were 20 and 51% too high, but no tested crystal had 4f in the core."}, "notes": ["The indices and the reflectance, at normal incidence, hold well below the gap and above the vibrations, and the polarisability is by Clausius and Mossotti's relation. A single permittivity is a mean over directions, and the single index and the reflectance follow from the mean electronic permittivity. The principal indices are listed lowest first, and the birefringence is their spread.", "Tensors have x along a and y in the plane of a and b, and a Born tensor is that of the atom at its site's listed position, with a row for each direction of the field.", "The structure's stability wasn't tested in HSE06.", "The remaining notes are on the crystal's structure and ground state.", "Sm is calculated as trivalent, with its 4f electrons held in the core, so their moment and levels are left out. Its PAW file is pslibrary's, regenerated with an added f projector that was set by agreement with VASP.", "Sm's empty 4f level may really lie below the conduction band, and narrow the gap.", "r²SCAN+U can choose the wrong magnetic order, or give one to a crystal that really has none.", "With a U, an order of the d orbitals can distort a crystal far more than it really does."], "caution": "Some of these results are doubtful; see the notes after them.", "values": {"electronic_permittivity": 4.02, "refractive_index": 2.0, "principal_refractive_indices": [1.931, 1.931, 2.144], "birefringence": 0.213, "reflectance_below_the_gap": 0.112, "electronic_polarisability_Å3_per_formula_unit": 9.97, "electronic_permittivity_tensor": [[3.73, 0, 0], [0, 3.73, 0], [0, 0, 4.6]], "born_charges_e": [{"site": "Sm", "mean": 4.54, "tensor": [[4.21, 0.18, 0], [0.18, 4.21, 0], [0, 0, 5.19]]}, {"site": "Cr", "mean": 3.97, "tensor": [[3.43, -0.45, 0], [-0.45, 3.43, 0], [0, 0, 5.03]]}, {"site": "O", "mean": -2.13, "tensor": [[-0.83, 0.18, -0.07], [0.09, -2.99, 1.2], [0.01, 1.16, -2.56]]}]}, "structure": {"cell": {"a": 7.25, "c": 6.336}, "sites": [["Sm", "4a", 0, 0, 0], ["Cr", "4b", 0, 0, 0.5], ["O", "16g", 0.0052, 0.1799, 0.3291]], "relaxed_in": "r²SCAN+U (U = 1 eV on Cr)", "starting_structure": "a measured one from the Crystallography Open Database"}, "ground_state": {"method": "r²SCAN+U", "program": "our DFT code", "energy_above_hull_meV_per_atom": 0, "magnetic_order_without_4f_moments": "ferromagnetic"}, "notes_on_the_results": {"notes": ["Where the gap without exact exchange is narrow or closed, as it is here, HSE06's electronic permittivity can be far off.", "The remaining notes are on the crystal's structure and ground state.", "The crystal's structure is within 0.1 Å of space group I4_1/amd.", "The crystal's relaxation began in space group I4_1/amd with 12 atoms in the primitive cell, and didn't keep that symmetry.", "In our tests on oxides of tetravalent or pentavalent Cr, so narrow a gap in r²SCAN with a U was typically a quarter of HSE06's. So it may be several times too narrow, though the only one that we could set against measurement was too wide."]}, "run_times": {"this_property": ["Our DFT code, HSE06 single point (12 atoms, 45 k-points, spin-polarised): 1.9 min on 16 vCPUs (AMD EPYC).", "Our DFT code, HSE06 DFPT permittivity and Born charges with their ground state (12 atoms, 45 k-points, spin-polarised): 16 min on 32 vCPUs (AMD EPYC).", "Together these used 9.0 vCPU-hours."]}}